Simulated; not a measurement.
{"formula": "C9H11NO3S", "space_group": "P2_1/m", "property": "Bader charges", "method": {"name": "r²SCAN+rVV10, with Bader's analysis of the density", "program": "our DFT code", "known_error": "In our tests on over 100 crystals, our DFT code's and VASP's mean charges of an element differed by 0.01 e in the median, and by about 0.3 e at most, in perchlorates, where our DFT code's match a calculation with all the electrons."}, "notes": ["Sites are numbered by element in the order of the structure's list, and are given only where an element's atoms differ by 0.05 e or more.", "A Bader charge is not an oxidation state: in a salt it's usually smaller, and in an alloy it also counts how the atoms share the space.", "Our own script averages the atoms' charges, and gives any maximum of the density on a bond between two like atoms of a non-metal or metalloid to those atoms.", "The remaining notes are on the crystal's structure and ground state.", "In a crystal of molecules, the gap in r²SCAN+rVV10 was typically 35 to 45% narrower than by G₀W₀ in our tests."], "structure": {"cell": {"a": 7.563, "b": 6.574, "c": 10.256, "beta": 106.93}, "sites": [["C", "2e", 0.03, 0.25, 0.0726], ["C", "2e", 0.1047, 0.25, 0.2111], ["C", "2e", 0.2991, 0.25, 0.2365], ["C", "2e", 0.3312, 0.25, 0.1123], ["C", "2e", 0.3321, 0.25, 0.6694], ["C", "2e", 0.6671, 0.25, 0.7377], ["C", "2e", 0.8388, 0.25, 0.9875], ["C", "4f", 0.2354, 0.0586, 0.6925], ["H", "2e", 0.0276, 0.25, 0.2844], ["H", "2e", 0.3565, 0.25, 0.5696], ["H", "2e", 0.4017, 0.25, 0.335], ["H", "2e", 0.4544, 0.25, 0.0793], ["H", "2e", 0.9413, 0.25, 0.8224], ["H", "4f", 0.0957, 0.0564, 0.622], ["H", "4f", 0.2264, 0.0529, 0.7968], ["H", "4f", 0.309, 0.5765, 0.6752], ["O", "2e", 0.1688, 0.25, 0.0113], ["O", "2e", 0.514, 0.25, 0.7723], ["O", "2e", 0.7104, 0.25, 0.0366], ["N", "2e", 0.8222, 0.25, 0.8484], ["S", "2e", 0.6929, 0.25, 0.5822]], "relaxed_in": "r²SCAN+rVV10", "starting_structure": "a measured one from the Crystallography Open Database"}, "values": {"mean_charges_e": {"C": 0.4, "H": 0.1, "O": -1.17, "N": -1.28, "S": 0.06}, "charges_of_unlike_sites_e": {"C1": 0.4, "C2": 0.01, "C3": 0.0, "C4": 0.41, "C5": 0.41, "C6": 0.87, "C7": 1.52, "C8": -0.02, "H1": 0.11, "H2": 0.07, "H3": 0.11, "H4": 0.2, "H5": 0.47, "H6": 0.03, "H7": 0.04, "H8": 0.02, "O1": -1.16, "O2": -1.13, "O3": -1.2}, "mean_basin_volumes_Å3": {"C": 9.1, "H": 6.2, "O": 14.9, "N": 12.4, "S": 32.8}}, "ground_state": {"method": "r²SCAN+rVV10", "program": "our DFT code", "energy_above_hull_meV_per_atom": 226, "magnetic_order": "none"}, "notes_on_the_results": {"notes": ["The remaining notes are on the crystal's structure and ground state.", "Its volume ends 8% smaller and its cell's b ends 6% shorter than in the measured structure from which it began. The calculation leaves out thermal and zero-point expansion."]}, "run_times": {"this_property": ["Our DFT code, r²SCAN+rVV10 single point with Bader charges (50 atoms, 72 k-points): 23 s on 16 vCPUs (AMD EPYC)."]}}